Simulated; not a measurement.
{"film": "amorphous In–Ga–Zn oxide (In:Ga:Zn = 10:1:1)", "defect": "one H in an oxygen vacancy", "method": "Plane-wave PAW DFT in VASP 6.6.1, with the potentials In_d, Ga_d_GW, Zn, O and H, at 450 eV, in a periodic amorphous cell of about 72 metal atoms, made self-consistent at the one k-point (¼, ¼, ¼). Each run begins with a rough one in PBEsol, which in a charged cell gives a BRMIX warning, as it starts from neutral atoms. Every run is a single point at a structure that r²SCAN relaxed in our DFT code, in a cell that a learned potential had quenched. A defect's structure is a minimum from a search about one site. It needn't be the lowest there, nor its charge the stable one. The cell has one defect for about 100 O, and a uniform background cancels any charge. Its O are matched to the perfect film's by the least movement, which also names any vacant site, and a distance from the defect is from the nearest of that site and its H. r²SCAN and LAK are meta-GGAs, and HSE06 is a screened hybrid. A quadrupole coupling, as NMR sees it, is C_Q = eQV_zz/h, where V_zz is the largest principal value in size of the electric field gradient at the nucleus, with the atoms at rest and no spin. η is that tensor's asymmetry, from 0 to 1, and near 1 the sign of C_Q means little. Q is 2.85783 for ²H, −25.58 for ¹⁷O, 772 for ¹¹⁵In, 107 for ⁷¹Ga and 122 for ⁶⁷Zn, in mb (Pyykkö, Mol. Phys. 116, 1328, 2018), the last good to 8%. The cores are frozen, so their polarisation is left out. The atoms described are any H, any hydroxyl's O, the nearest metal to any H on metal and, where electrons are trapped, the nearby metal or pair of metals whose spheres gain most s electrons in r²SCAN. Beside an H, those must also match the metals that hold the electrons in our DFT code. If that leaves no O or no metal, the most changed one is added, which is that within 4 Å whose 1s level the defect moves most, up or down. In, Ga and Zn count as bonded to O within 2.65, 2.35 and 2.5 Å, and to H within 2.45, 2.2 and 2.25, and H to O within 1.3.", "film's_making": "The film is modelled by 7 cubic, periodic and stoichiometric cells of 177 atoms, with no surface and no hydrogen of their own. A learned potential cooled each from a melt, at 30 K/ps from 1,900 to 700 K, at no pressure. Most compositions were cooled more slowly, but those like this one then tend to crystallise. 1 more of this film's cells was dropped for beginning to crystallise. r²SCAN relaxed the cells to zero pressure, though a cube keeps a shear stress of about 1 GPa, and aged them: it put a vacancy (neutral, and +2) or a proton at each O, or a hydride beside each metal atom, relaxed, undid that and relaxed again, and kept any form that was over 0.04 eV lower with no O–O or metal–metal bond. A wider search can still find lower ones. A sputtered or ALD film isn't made so, and its structure may differ.", "known_errors": "Against PySCF's r²SCAN with all electrons in 11 small molecules, the gradients at In, Ga and Zn were on average 10 to 12% too small with the usual potentials, and 2 to 4% with semicore ones, which free the next s and p shells. With either they were about 4% too small at O, and 3% too large at H. In four cells of amorphous InGaZnO₄, semicore potentials raised In's by 10%, Ga's by 9% and Zn's by 4%. No value here is corrected for that. In five defects' cells with the usual potentials, a cutoff of 600 eV or four k-points moved an element's in r²SCAN by under 1% on average. No larger cell was tried, and no second code has repeated a film.", "lab_check": "Against seven measured couplings of Zn, Ga and O in crystalline oxides and hydroxides, r²SCAN's median miss was 20%, which misses our bar of 15%, LAK's 20% and HSE06's 18%. r²SCAN's were 20 to 26% too small at three Ga, 43% at the one Zn, and up to 17% too large at three O. With semicore potentials, which we tried afterwards, its median miss was 18%. We found none at In or H, or in a film.", "series": "Quadrupole couplings: single H atoms in oxygen vacancies in amorphous In–Ga–Zn oxide (In:Ga:Zn = 10:1:1)", "cell": {"name": "cell 2, site 94", "atoms_with_no_defect": "In60 Ga6 Zn6 O105", "side_Å": 13.31, "film's_density_g/cm³": 6.57}, "charge": "−1", "hydrogen_is": "H on metal", "metals_about_the_vacant_site_in_the_perfect_film": "In3", "atoms_within_4_Å_of_the_defect_or_described_below,_by_their_numbers_in_this_cell,_xyz_in_Å": "the vacant site: -0.20 -0.09 0.31; H 176: 0.00 0.00 0.00; In 30: 0.46 1.85 -0.53; In 13: -0.08 -1.73 -1.03; In 16: 0.21 -1.23 2.35; O 175: -0.78 -0.44 -2.62; O 137: -0.09 -2.85 0.86; O 158: 2.15 -0.78 1.79; Ga 60: -2.83 0.90 0.82; O 72: 2.52 1.45 -0.46; O 172: -0.10 2.69 1.33; O 167: 2.06 -1.82 -1.19; O 86: -1.41 2.55 -1.21; O 160: -2.30 -2.27 -0.94; In 54: 3.28 -0.48 0.00; O 145: -1.83 -1.85 2.75; O 108: 0.12 0.31 3.83; O 149: -3.54 0.58 -0.87; In 40: -2.35 1.09 -2.54; In 31: 0.49 2.24 3.23; In 2: -2.21 -3.36 0.98; O 113: 0.97 2.96 -2.38", "about_this_form": ["A wider search in r²SCAN has since found a lower form at this site and charge.", "In r²SCAN this form's highest filled level lies over the conduction edge or within 0.3 eV of it, so in a larger cell the band may take its electrons.", "Its H is bonded as at charge +1, and metals nearby trap the two further electrons. Except in Ga-rich films with no In, such forms nearly always lie over their site's form at +1 in HSE06, even with the Fermi level at the conduction edge.", "The film doesn't go back once this defect is undone, so its changes include a lasting rearrangement."], "nuclei": [{"nucleus": "²H of atom 176", "is": "an H on metal", "neighbours_(and_how_many_O_each_metal_has)": "In at 1.97 Å (4 O), In at 2.01 Å (5 O); nearest O at 2.77 and 2.91 Å", "C_Q_MHz": {"r²SCAN": 0.041, "LAK": 0.043, "HSE06": 0.042}, "η": {"r²SCAN": 0.38, "LAK": 0.37, "HSE06": 0.38}}, {"nucleus": "¹⁷O of atom 86", "is": "the most changed O within 4 Å", "neighbours_(and_how_many_O_each_metal_has)": "In at 2.11 Å (4 O), In at 2.19 Å (6 O), In at 2.20 Å (5 O)", "from_the_defect_Å": 3.16, "in_the_perfect_film": "Ga at 1.89 Å (4 O), In at 2.27 Å (5 O), In at 2.28 Å (5 O), In at 2.29 Å (5 O)", "moved_from_there_Å": 0.25, "in_the_perfect_film_in_r²SCAN": {"C_Q_MHz": -2.03, "η": 0.51}, "C_Q_MHz": {"r²SCAN": 3.64, "LAK": 3.43, "HSE06": 3.8}, "η": {"r²SCAN": 0.2, "LAK": 0.21, "HSE06": 0.2}}, {"nucleus": "¹¹⁵In of atom 30", "is": "the nearest metal to an H on metal", "neighbours": "O at 2.10, 2.11, 2.11 and 2.22 Å; H at 1.97 Å; nearest metal In at 3.24 Å", "from_the_defect_Å": 1.97, "in_the_perfect_film": "O at 2.07, 2.11, 2.16, 2.23 and 2.28 Å; nearest metal In at 3.31 Å", "moved_from_there_Å": 0.21, "in_the_perfect_film_in_r²SCAN": {"C_Q_MHz": 132, "η": 0.68}, "C_Q_MHz": {"r²SCAN": 253, "LAK": 251, "HSE06": 267}, "η": {"r²SCAN": 0.91, "LAK": 0.92, "HSE06": 0.94}}, {"nucleus": "⁷¹Ga of atom 60", "is": "a metal with a share of the trapped electrons", "neighbours": "O at 1.85 and 1.86 Å; nearest metal In at 2.90 Å", "from_the_defect_Å": 2.86, "in_the_perfect_film": "O at 1.82, 1.83, 1.85 and 1.89 Å; nearest metal In at 2.93 Å", "moved_from_there_Å": 1.87, "s_electrons_gained_in_r²SCAN": 0.24, "in_the_perfect_film_in_r²SCAN": {"C_Q_MHz": 16.6, "η": 0.76}, "C_Q_MHz": {"r²SCAN": 52.4, "LAK": 53.3, "HSE06": 53.3}, "η": {"r²SCAN": 0.05, "LAK": 0.05, "HSE06": 0.04}}], "other_atoms_within_4_Å": {"columns": "the atom (and its neighbours), its distance from the defect in Å, C_Q in MHz in the perfect film in r²SCAN, the same here in r²SCAN, LAK and HSE06, and η here in r²SCAN", "rows": ["In 13 (5 O and 1 H, was 6 O) 2.01 -162 64 63 67 0.89", "In 16 (5 O, was 6 O) 2.37 136 179 178 192 0.95", "O 175 (In3) 2.77 5.15 5.35 4.98 5.67 0.26", "O 137 (In4) 2.81 2.40 -2.10 -2.00 -2.21 0.61", "O 158 (In3) 2.86 5.24 5.94 5.48 6.25 0.27", "O 72 (In4) 2.94 1.74 1.90 1.72 2.06 0.96", "O 172 (In3) 2.96 6.15 5.64 5.25 5.95 0.35", "O 167 (In4) 2.99 -1.03 1.19 1.12 1.25 0.55", "O 160 (In4) 3.28 3.47 3.06 2.90 3.17 0.46", "In 54 (6 O) 3.31 79 -76 -75 -80 0.12", "O 145 (In4) 3.42 2.36 2.21 1.97 2.30 0.88", "O 108 (In3) 3.55 5.13 5.18 4.70 5.51 0.44", "O 149 (In2Ga) 3.61 5.51 3.82 3.48 4.10 0.34", "In 40 (6 O, was 5 O) 3.63 -125 223 221 234 0.73", "In 31 (5 O) 3.79 228 223 221 236 0.48", "In 2 (7 O, was 6 O) 3.90 -153 136 135 141 0.68", "O 113 (In4) 3.92 1.62 1.91 1.72 2.06 0.87"]}, "run_times": ["r²SCAN ground state, with core levels and field gradients, in VASP, 2 runs (177 atoms): 630 to 759 s each on 16 vCPUs (AMD EPYC, Intel Xeon).", "LAK ground state, with core levels and field gradients, in VASP (177 atoms): 955 s on 16 vCPUs (AMD EPYC).", "HSE06 ground state, with core levels and field gradients, in VASP (177 atoms): 3,684 s on 16 vCPUs (AMD EPYC)."]}